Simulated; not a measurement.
{"formula": "RbNa2UBr6", "space_group": "R3", "property": "effective masses", "method": {"name": "r²SCAN+U without spin–orbit coupling or phonons, as the bare bands' conductivity masses, averaged over each edge's carriers at 300 K", "program": "The DFT code and BoltzTraP2 26.3.1"}, "notes": ["A carrier's mass is the harmonic mean over directions.", "The distance to the next band is the least at one k-point, among the states within 0.1 eV of the edge.", "A density-of-states mass is that of one band with both spins which would hold as many carriers.", "The moments are held in their order, which a real crystal may have lost at 300 K. Another order, even of nearly the same energy, can halve or double a heavy mass.", "Values are capped at 50 mₑ. A heavier mass is only rough, and the interpolation's noise can make it far too light.", "These masses can depend strongly on the U, and with the same U two codes differed by a quarter in one of our tests. Real carriers in such a crystal may hop as small polarons, which are left out.", "In reality an actinide's 5f bands are much changed by spin–orbit coupling and by correlation, which are left out, so the figures for any edge that is made of them are only a rough guide.", "Coordinates of k are in the reciprocal axes of the conventional cell.", "The remaining notes are on the crystal's structure and ground state.", "The ground state's moments on uranium are the spins alone, without the orbital moments that spin–orbit coupling brings. The real moments on uranium, and their order, may be quite different, or they may vanish.", "In our tests on UO₂, CeO₂ and CeF₃, the gap in r²SCAN+U was about 1 to 3 eV too narrow (against the measured gaps in Chen and Kaltsoyannis, J. Phys. Chem. C 126, 11426, 2022; Lukens et al., Chemical Science, 2023; and Itoh et al., Journal of Luminescence, 2009).", "With spin–orbit coupling a gap in r²SCAN+U is usually too narrow, so it needn't be nearer the real one than the gap without.", "r²SCAN+U can choose the wrong magnetic order, or give one to a crystal that really has none."], "caution": "Some of these results are doubtful; see the notes after them.", "structure": {"cell": {"a": 7.669, "c": 20.801}, "sites": [["Rb", "3a", 0, 0, 0], ["Na", "3a", 0, 0, 0.2029], ["Na", "3a", 0, 0, 0.7172], ["U", "3a", 0, 0, 0.5226], ["Br", "9b", 0.0017, 0.3271, 0.1203], ["Br", "9b", 0.0871, 0.7382, 0.2819]], "relaxed_in": "r²SCAN+U (U = 1 eV on uranium)", "starting_structure": "a calculated one from the Alexandria database"}, "values": {"electron_mass_mₑ": 44, "electron_masses_by_direction_mₑ": {"in the ab plane": "over 50", "along c": 28}, "electron_density_of_states_mass_mₑ": 6.7, "effective_density_of_conduction_states_at_300_K_per_cm3": 4.4e+20, "conduction_bottom_at": "Γ", "distance_to_the_next_conduction_band_of_its_spin_eV": 0.0, "distance_to_the_conduction_bottom_of_the_other_spin_eV": 0.2, "hole_mass_mₑ": "over 50", "hole_masses_by_direction_mₑ": {"in the ab plane": "over 50", "along c": "over 50"}, "hole_density_of_states_mass_mₑ": 30, "effective_density_of_valence_states_at_300_K_per_cm3": 4.1e+21, "valence_top_at": "near k = (0.36, −0.24, 0.35)", "distance_to_the_next_valence_band_of_its_spin_eV": 0.0, "distance_to_the_valence_top_of_the_other_spin_eV": 2.38}, "ground_state": {"method": "r²SCAN+U", "program": "dft", "energy_above_hull_meV_per_atom": 34, "magnetic_order": "ferromagnetic", "kind_of_order_is_decided_in_this_method": false}, "notes_on_the_results": {"notes": ["Electrons, whose edge lies at Γ: 63 mₑ in the ab plane and 27.9 along c, with a harmonic mean of 44.2. Their density-of-states mass, that of one band with both spins which would hold as many carriers as all their valleys do, is 6.72 mₑ. At the edge's own wavevector, the next band of its spin lies 0.12 eV higher. Among the states within 0.1 eV of the edge, that vertical distance falls to zero. The other spin's edge lies about 0.20 eV higher.", "The valence band comes within 0.02 eV of its top at Γ too.", "Holes, whose edge lies at a point near k = (0.36, −0.24, 0.35): 350 mₑ in the ab plane and 220 along c, with a harmonic mean of 290. Their band comes within 0.02 eV of that edge at Γ, where the gap counts as direct. Their density-of-states mass, that of one band with both spins which would hold as many carriers as all their valleys do, is 30.0 mₑ. At the edge's own wavevector, the next band of its spin lies 0.02 eV lower. Among the states within 0.1 eV of the edge, that vertical distance falls to zero. The other spin's edge lies about 2.38 eV lower.", "A check of the slopes at some points suggests that the interpolation makes the holes about 10% too heavy.", "The remaining notes are on the crystal's structure and ground state.", "The magnetic order is undecided, since the lowest states are too close to rank with confidence. The spins lie 7.7 Å or more apart and hardly couple, so they would be paramagnetic at all but the lowest temperatures.", "The gap depends on the order: in r²SCAN+U and on the same k-points, another state, with opposed spins and no net moment, has a gap that is 0.05 eV wider."], "on_the_method": {"known_error": "We have no test on magnets or on bands as narrow as its electrons' and holes', whose masses depend strongly on the functional and the U, and whose real carriers often hop as small polarons."}}, "run_times": {"this_property": ["r²SCAN+U single point with band energies, 6 runs (10 atoms, 128 k-points, spin-polarised): from 12 s (bands at 1 k-point) to 2.7 min (bands at 320 k-points) on 16 vCPUs, summing to 6.0 min.", "BoltzTraP2, band interpolation and Boltzmann transport (10 atoms, 11 bands, 65 irreducible k-points): 5 s on 4 vCPUs (AMD EPYC).", "Together these used 96 vCPU-minutes."]}}